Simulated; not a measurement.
{"formula": "Al2Ge2O7", "space_group": "C2/c", "property": "point defect", "of": {"defect": "interstitial H"}, "method": {"name": "DD-RSH-CAM supercell at one k-point, with the atoms held where r²SCAN left them after a search in PBEsol, and corrected for its size", "program": "VASP 6.6.1, with our DFT code for the band gap and the permittivities, and pydefect 0.10.1 for the correction", "known_error": "This sort of defect wasn't checked systematically, but donors' levels deeper than 0.1 eV were 0.4 eV from measured ones on average, and anion vacancies' 0.2 eV."}, "notes": ["Charges from +1 to −1 were calculated, in a supercell of 88 atoms whose images lie 9.8 Å apart. There, at one mean-value k-point, away from Γ, VASP relaxed eleven defect structures with PBEsol, and then, with r²SCAN, the best at each charge that the defect held. A relaxation stops, often at its first step in the second functional, once it is predicted to gain under 4 meV more in the first or 8 meV in the second, and that gain is counted. One that runs out of steps may have up to 50 meV left. The size correction (after Kumagai and Oba) uses a static permittivity of 6.1 to 9.1 by axis.", "VASP then ran DD-RSH-CAM on four of the defect's structures and on the perfect cell, with the atoms held. Those are the states that were stable in r²SCAN or might become so, and the hybrid hasn't tested any other charge. The valence-band top is the perfect cell's highest level, moved by r²SCAN's step from its k-point to the true top, and the gap of 7.9 eV is DD-RSH-CAM's by our DFT code. DD-RSH-CAM's share of exact exchange falls from 100% at short range to 34% at long range, which is the inverse of the crystal's electronic permittivity, and is half way between at 0.3 Å.", "Only its likeliest places were calculated, so a lower one may have been missed. Only the nearest neighbours are listed, so longer bonds may be left out.", "In our tests on nine oxides of Zn, Cd or main-group metals, DD-RSH-CAM's gap was always wider than the measured one, by 0.7 eV on average. So this gap may be too wide, and levels may lie nearer one edge or both than is given.", "The remaining notes are on the crystal's structure and ground state.", "The gap in r²SCAN is typically 20 to 30% too narrow, by our tests."], "caution": "Some of these results are doubtful; see the notes after them.", "structure": {"cell": {"a": 7.159, "b": 7.742, "c": 9.716, "beta": 110.5}, "sites": [["Al", "8f", 0.1706, 0.0769, 0.4788], ["Ge", "8f", 0.2406, 0.2518, 0.7945], ["O", "4e", 0, 0.6657, 0.25], ["O", "8f", 0.1008, 0.0831, 0.1026], ["O", "8f", 0.2111, 0.2723, 0.3714], ["O", "8f", 0.2135, 0.4314, 0.1016]], "relaxed_in": "r²SCAN", "starting_structure": "a measured one from the Crystallography Open Database"}, "values": {"host_band_gap_eV": 7.94, "stable_charges": [1, -1], "transition_levels": [{"charges": "+1/-1", "above_valence_band_eV": 6.26, "below_conduction_band_eV": 1.68}]}, "ground_state": {"method": "r²SCAN", "program": "our DFT code", "energy_above_hull_meV_per_atom": 28, "magnetic_order": "none"}, "notes_on_the_results": {"notes": ["As the Fermi level rises through the gap, the defect's charge goes from +1 to −1. (+1/−1) lies 6.26 eV above the valence-band top and 1.68 eV below the conduction-band bottom. It takes more than one electron at once (negative U), and there the charge 0 lies 0.49 eV higher.", "Counting from the valence-band top, the study from r²SCAN's energies, in HSE06's gap of 5.6 eV, has (+1/0) at 4.13 eV; (0/−1) unsettled at 4.79 eV. That puts (+1/0) 1.50 eV below HSE06's conduction-band bottom. That study's energy at a charge of 0 isn't plain r²SCAN's, whose self-interaction tends to spread a carrier. The trapped electron's energy is taken from its orbital, as calculated in the same structure without that carrier. Not all of that study's levels are settled.", "At a charge of +1, it has 1 O at 1.04 Å. At a charge of −1, it has 1 Ge at 1.51 Å, and one O atom has moved 1.1 Å away from it.", "At a charge of −1, DD-RSH-CAM leaves a force of 1.3 eV/Å, net of any in the perfect cell, on an atom, so that state might gain up to some tenths of an eV by relaxing. With self-interaction taken out, the study in r²SCAN traps an electron 1.50 eV from the conduction-band bottom, at a charge of 0. Methods can differ by half an eV or more on such a carrier, even on one structure."]}, "run_times": {"this_property": ["Our DFT code, r²SCAN DFPT permittivity and Born charges with their ground state (22 atoms, 45 k-points, further k-points of its own for the field's response): 11 s on 16 vCPUs (AMD EPYC).", "Our DFT code, RPA@r²SCAN dielectric matrix at one q-point with its ground state (22 atoms, 3 k-points, 1,052 empty bands, 150 eV screening cutoff): 20 s on 16 vCPUs (AMD EPYC).", "Our DFT code, DD-RSH-CAM single point (22 atoms, 30 k-points): 47 s on 16 vCPUs (AMD EPYC).", "Our DFT code, DD-RSH-CAM's screened stand-in single point with band energies (22 atoms, 30 k-points, bands at 1 k-point): 60 s on 16 vCPUs (AMD EPYC).", "Our DFT code, r²SCAN single point (22 atoms, 45 k-points): 7 s on 4 vCPUs (AMD EPYC 9R45).", "Our DFT code, HSE06 single point with band energies (22 atoms, 30 k-points, bands at 1 k-point): 48 s on 16 vCPUs (AMD EPYC).", "Our DFT code, r²SCAN single point with band energies (22 atoms, 75 k-points, bands at 4 k-points): 14 s on 4 vCPUs (AMD EPYC).", "Our DFT code, r²SCAN DFPT Γ-point phonons, permittivity and Born charges with their ground state (22 atoms, 45 k-points, further k-points of its own for the field's response): 35 s on 16 vCPUs (AMD EPYC).", "pydefect, finite-size charge corrections, 20 runs: 2 to 4 s each on 4 vCPUs, summing to 43 s.", "Its runs, timed or not, include those on the perfect crystal, and the semilocal search for the defect's structures."]}}